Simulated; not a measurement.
{"formula": "Pd4PtBi2", "space_group": "C2/m", "property": "electric field gradients and quadrupole couplings", "method": {"name": "r²SCAN", "program": "our DFT code", "known_error": "These runs use's own PAW data, which differ from the ground state's."}, "notes": ["Spin–orbit coupling is left out, which can move the gradients at and beside Pt and Bi. In our tests it moved some heavy elements' by next to nothing, and Bi's in Bi₂Se₃ by over half.", "We haven't compared a gradient at Pt with measurement, so the known error doesn't cover it."], "caution": "Some of these results are doubtful; see the notes after them.", "structure": {"cell": {"a": 14.355, "b": 5.844, "c": 6.815, "beta": 117.18}, "sites": [["Pd", "4i", 0.0951, 0, 0.4114], ["Pd", "4i", 0.3664, 0, 0.1367], ["Pd", "8j", 0.2262, 0.2473, 0.266], ["Pt", "4g", 0, 0.251, 0], ["Bi", "4i", 0.1313, 0, 0.8562], ["Bi", "4i", 0.3993, 0, 0.5929]], "relaxed_in": "r²SCAN", "starting_structure": "a calculated one, made by putting other elements into a structure from the Materials Project or the Crystallography Open Database and relaxing it with the learned potential PET-OMat"}, "values": {"sites": {"Pd1": {"Vzz_1e21_V_per_m2": -1.95, "asymmetry": 0.23, "isotope": "105Pd", "quadrupole_coupling_size_MHz": 31.1, "highest_NQR_line_MHz": 9.24}, "Pd2": {"Vzz_1e21_V_per_m2": -4.61, "asymmetry": 0.28, "isotope": "105Pd", "quadrupole_coupling_size_MHz": 73.6, "highest_NQR_line_MHz": 21.8}, "Pd3": {"Vzz_1e21_V_per_m2": 2.6, "asymmetry": 0.73, "isotope": "105Pd", "quadrupole_coupling_size_MHz": 41.5, "highest_NQR_line_MHz": 11.5}, "Pt": {"Vzz_1e21_V_per_m2": 6.47, "asymmetry": 0.92}, "Bi1": {"Vzz_1e21_V_per_m2": -11.1, "asymmetry": 0.26, "Vzz_axis": "at 14° to its shortest bond (to Pd)", "isotope": "209Bi", "quadrupole_coupling_size_MHz": 113, "highest_NQR_line_MHz": 18.8}, "Bi2": {"Vzz_1e21_V_per_m2": -5.73, "asymmetry": 0.75, "Vzz_axis": "at 71° to its shortest bond (to Pd)", "isotope": "209Bi", "quadrupole_coupling_size_MHz": 58.5, "highest_NQR_line_MHz": 9.29}}}, "ground_state": {"method": "r²SCAN", "program": "our DFT code", "energy_above_hull_meV_per_atom": 22, "magnetic_order": "none"}, "notes_on_the_results": {"notes": ["The gradients are for atoms at rest. Vzz is the tensor's principal value of largest size. A coupling is the size of eQVzz/h, for the isotope's tabulated quadrupole moment Q (Stone, IAEA, INDC(NDS)-0833, 2021, and for Bi arXiv:2503.19488). A site's number counts its element's sites in the structure's order.", "At Bi2, a coarser mesh of k-points changes the gradient by 5%.", "By Löwdin's projections in our DFT code, Bi1's p orbital along the axis of Vzz holds 1.06 electrons, and the two across it 1.02 each on average; Bi2's p orbital along the axis of Vzz holds 1.07 electrons, and the two across it 1.02 each on average. These counts move charge from anions to cations, so they compare only between sites with like neighbours, and to about 0.03 electron. In our tests an imbalance of under 0.2 electron followed the gradient poorly.", "The gradient at Pd1, Pd2, Pd3 and Pt is what is left of large parts that cancel. In our repeats of gradients over 0.3 × 10²¹ V/m² that passed our other checks, our DFT code's and VASP's sizes differed by over a quarter at 3 of 36 sites of Pd.", "At Pd1, Pd2, Pd3 and Pt, a coarser mesh of k-points may change the gradient by up to a quarter, or by 0.04 × 10²¹ V/m² where it is small.", "Where the asymmetry is near 1, Vzz's sign and axis say little."]}, "run_times": {"this_property": ["Our DFT code, r²SCAN single point with electric field gradients (14 atoms, 784 k-points): 74 s on 16 vCPUs (Intel Xeon).", "Our DFT code, r²SCAN single point with electric field gradients on a coarser k-mesh as a check (14 atoms, 360 k-points): 2.2 min on 4 vCPUs (Intel Xeon).", "Our DFT code, r²SCAN single point (14 atoms, 360 k-points): 48 s on 16 vCPUs (Intel Xeon).", "Together these used 41 vCPU-minutes."]}}